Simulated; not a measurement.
{"series": "Monolayers of α-In₂Se₃'s type, with Se–Al–Se–X–Se from the bottom", "what_changes": "the element X", "about": "These values are gathered from the members' own records, and the series may have further members that aren't given here. A pair of members is compared in the methods that have both. The methods disagree on it if two put it in opposite orders, each by more than any stated margin, and it's otherwise too close to tell if one is within that margin. Signs are counted likewise. A percentage is null where the mean size is within the margin. Agreement between methods doesn't show that they're right.", "quantities": [{"quantity": "the size of the polarisation, in pC/m", "methods_and_checks": ["Plane-wave PAW DFT in VASP, for free-standing layers with static nuclei, each in its method's own structure. Any values in HSE06 or the RPA are instead single points on the r²SCAN+rVV10 structures. Each layer's type of structure is assumed, and it may never have been made in that form. The cell is hexagonal, with 5 atoms. In the polar form the planes are stacked as AbBcA from the bottom, so that the lower metal is fourfold and the upper one sixfold, and reversal swaps those. The polar shift is the middle anion's height over the metals' mean. A metal counts as sixfold if its second distance to that anion is under 1.38 times its first, unless both metals' are over 1.3 times and they have slid over 0.3 of the lattice constant from the stacking AbCaB. The barrier is the top of the path over the polar form, with that form's lattice held. Polarisations, energies and gaps weren't checked against measurements. r²SCAN+rVV10's polar displacements are 21% off those measured in bulk crystals."], "members": [{"member": "AlGaSe₃ (Se–Al–Se–Ga–Se from the bottom)", "note": "In r²SCAN+rVV10, r²SCAN, PBEsol and LDA another form lies lower. Its two polarities differ, and r²SCAN+rVV10's barrier back is 339 meV. In PBEsol and LDA its energies are single points with 18×18 k-points, which is finer than in most cases.", "r²SCAN+rVV10": 12.59, "r²SCAN": 12.43, "PBEsol": 11.46, "LDA": 11.7, "HSE06": 12.7}, {"member": "AlInSe₃ (Se–Al–Se–In–Se from the bottom)", "note": "In r²SCAN+rVV10, r²SCAN, PBEsol and LDA another form lies lower. Its two polarities differ, and r²SCAN+rVV10's barrier back is 62 meV. In PBEsol and LDA its energies are single points with 18×18 k-points, which is finer than in most cases.", "r²SCAN+rVV10": 13.85, "r²SCAN": 13.62, "PBEsol": 12.42, "LDA": 12.71, "HSE06": 13.86}, {"member": "Al₂Se₃", "note": "In PBEsol and LDA another form lies lower.", "r²SCAN+rVV10": 17.25, "r²SCAN": 17.14, "PBEsol": 15.82, "LDA": 16.05, "HSE06": 17.31}], "agreement": {"margin": 0.1, "all methods": {"on_each_member's_sign": {"agree": 3, "disagree": 0}, "on_each_pair's_order": {"agree": 3, "disagree": 0}}, "r²SCAN against r²SCAN+rVV10": {"on_each_member's_sign": {"agree": 3, "disagree": 0}, "on_each_pair's_order": {"agree": 3, "disagree": 0}, "mean_difference": -0.167, "mean_absolute_difference_as_percent_of_the_mean_size": 1.1, "mean_absolute_difference_in_changes_between_members_as_percent_of_their_mean_size": 2.6}, "PBEsol against r²SCAN+rVV10": {"on_each_member's_sign": {"agree": 3, "disagree": 0}, "on_each_pair's_order": {"agree": 3, "disagree": 0}, "mean_difference": -1.33, "mean_absolute_difference_as_percent_of_the_mean_size": 9.1, "mean_absolute_difference_in_changes_between_members_as_percent_of_their_mean_size": 6.4}, "LDA against r²SCAN+rVV10": {"on_each_member's_sign": {"agree": 3, "disagree": 0}, "on_each_pair's_order": {"agree": 3, "disagree": 0}, "mean_difference": -1.08, "mean_absolute_difference_as_percent_of_the_mean_size": 7.4, "mean_absolute_difference_in_changes_between_members_as_percent_of_their_mean_size": 6.7}, "HSE06 against r²SCAN+rVV10": {"on_each_member's_sign": {"agree": 3, "disagree": 0}, "on_each_pair's_order": {"agree": 3, "disagree": 0}, "mean_difference": 0.06, "mean_absolute_difference_as_percent_of_the_mean_size": 0.4, "mean_absolute_difference_in_changes_between_members_as_percent_of_their_mean_size": 2.1}}}, {"quantity": "the barrier to uniform reversal with the lattice held, in meV per cell", "methods_and_checks": ["Plane-wave PAW DFT in VASP, for free-standing layers with static nuclei, each in its method's own structure. Any values in HSE06 or the RPA are instead single points on the r²SCAN+rVV10 structures. Each layer's type of structure is assumed, and it may never have been made in that form. The cell is hexagonal, with 5 atoms. In the polar form the planes are stacked as AbBcA from the bottom, so that the lower metal is fourfold and the upper one sixfold, and reversal swaps those. The polar shift is the middle anion's height over the metals' mean. A metal counts as sixfold if its second distance to that anion is under 1.38 times its first, unless both metals' are over 1.3 times and they have slid over 0.3 of the lattice constant from the stacking AbCaB. The barrier is the top of the path over the polar form, with that form's lattice held. Polarisations, energies and gaps weren't checked against measurements. r²SCAN+rVV10's polar displacements are 21% off those measured in bulk crystals."], "members": [{"member": "AlGaSe₃ (Se–Al–Se–Ga–Se from the bottom)", "note": "In r²SCAN+rVV10, r²SCAN, PBEsol and LDA another form lies lower. Its two polarities differ, and r²SCAN+rVV10's barrier back is 339 meV. In PBEsol and LDA its energies are single points with 18×18 k-points, which is finer than in most cases.", "r²SCAN+rVV10": 8.23, "r²SCAN": 3.66, "PBEsol": 7.46, "LDA": 6.71, "HSE06": 0.81}, {"member": "AlInSe₃ (Se–Al–Se–In–Se from the bottom)", "note": "In r²SCAN+rVV10, r²SCAN, PBEsol and LDA another form lies lower. Its two polarities differ, and r²SCAN+rVV10's barrier back is 62 meV. In PBEsol and LDA its energies are single points with 18×18 k-points, which is finer than in most cases.", "r²SCAN+rVV10": 255.85, "r²SCAN": 279.25, "PBEsol": 93.39, "LDA": 94.41, "HSE06": 212.64, "RPA@PBEsol": 212.01}, {"member": "Al₂Se₃", "note": "In PBEsol and LDA another form lies lower.", "r²SCAN+rVV10": 144.93, "r²SCAN": 173.68, "PBEsol": 67.32, "LDA": 66.63, "HSE06": 139.08}], "agreement": {"margin": 0.5, "all methods": {"on_each_member's_sign": {"agree": 3, "disagree": 0}, "on_each_pair's_order": {"agree": 3, "disagree": 0}}, "r²SCAN against r²SCAN+rVV10": {"on_each_member's_sign": {"agree": 3, "disagree": 0}, "on_each_pair's_order": {"agree": 3, "disagree": 0}, "mean_difference": 15.9, "mean_absolute_difference_as_percent_of_the_mean_size": 13.9, "mean_absolute_difference_in_changes_between_members_as_percent_of_their_mean_size": 13.5}, "PBEsol against r²SCAN+rVV10": {"on_each_member's_sign": {"agree": 3, "disagree": 0}, "on_each_pair's_order": {"agree": 3, "disagree": 0}, "mean_difference": -80.3, "mean_absolute_difference_as_percent_of_the_mean_size": 58.9, "mean_absolute_difference_in_changes_between_members_as_percent_of_their_mean_size": 65.3}, "LDA against r²SCAN+rVV10": {"on_each_member's_sign": {"agree": 3, "disagree": 0}, "on_each_pair's_order": {"agree": 3, "disagree": 0}, "mean_difference": -80.4, "mean_absolute_difference_as_percent_of_the_mean_size": 59.0, "mean_absolute_difference_in_changes_between_members_as_percent_of_their_mean_size": 64.6}, "HSE06 against r²SCAN+rVV10": {"on_each_member's_sign": {"agree": 3, "disagree": 0}, "on_each_pair's_order": {"agree": 3, "disagree": 0}, "mean_difference": -18.8, "mean_absolute_difference_as_percent_of_the_mean_size": 13.8, "mean_absolute_difference_in_changes_between_members_as_percent_of_their_mean_size": 15.1}}}, {"quantity": "the energy with sixfold metals and the middle anion centred (AbCaB) over the polar form's, on that form's lattice, in meV per cell", "methods_and_checks": ["Plane-wave PAW DFT in VASP, for free-standing layers with static nuclei, each in its method's own structure. Any values in HSE06 or the RPA are instead single points on the r²SCAN+rVV10 structures. Each layer's type of structure is assumed, and it may never have been made in that form. The cell is hexagonal, with 5 atoms. In the polar form the planes are stacked as AbBcA from the bottom, so that the lower metal is fourfold and the upper one sixfold, and reversal swaps those. The polar shift is the middle anion's height over the metals' mean. A metal counts as sixfold if its second distance to that anion is under 1.38 times its first, unless both metals' are over 1.3 times and they have slid over 0.3 of the lattice constant from the stacking AbCaB. The barrier is the top of the path over the polar form, with that form's lattice held. Polarisations, energies and gaps weren't checked against measurements. r²SCAN+rVV10's polar displacements are 21% off those measured in bulk crystals."], "members": [{"member": "AlGaSe₃ (Se–Al–Se–Ga–Se from the bottom)", "note": "In r²SCAN+rVV10, r²SCAN, PBEsol and LDA another form lies lower. Its two polarities differ, and r²SCAN+rVV10's barrier back is 339 meV. In PBEsol and LDA its energies are single points with 18×18 k-points, which is finer than in most cases.", "r²SCAN+rVV10": 224.32, "r²SCAN": 273.29, "PBEsol": 51.74, "LDA": 38.94, "HSE06": 235.38}, {"member": "AlInSe₃ (Se–Al–Se–In–Se from the bottom)", "note": "In r²SCAN+rVV10, r²SCAN, PBEsol and LDA another form lies lower. Its two polarities differ, and r²SCAN+rVV10's barrier back is 62 meV. In PBEsol and LDA its energies are single points with 18×18 k-points, which is finer than in most cases.", "r²SCAN+rVV10": 335.28, "r²SCAN": 392.61, "PBEsol": 146.72, "LDA": 132.5, "HSE06": 353.05}, {"member": "Al₂Se₃", "note": "In PBEsol and LDA another form lies lower.", "r²SCAN+rVV10": 288.39, "r²SCAN": 333.39, "PBEsol": 119.89, "LDA": 114.41, "HSE06": 295.13}], "agreement": {"margin": 0.5, "all methods": {"on_each_member's_sign": {"agree": 3, "disagree": 0}, "on_each_pair's_order": {"agree": 3, "disagree": 0}}, "r²SCAN against r²SCAN+rVV10": {"on_each_member's_sign": {"agree": 3, "disagree": 0}, "on_each_pair's_order": {"agree": 3, "disagree": 0}, "mean_difference": 50.4, "mean_absolute_difference_as_percent_of_the_mean_size": 17.8, "mean_absolute_difference_in_changes_between_members_as_percent_of_their_mean_size": 11.1}, "PBEsol against r²SCAN+rVV10": {"on_each_member's_sign": {"agree": 3, "disagree": 0}, "on_each_pair's_order": {"agree": 3, "disagree": 0}, "mean_difference": -177.0, "mean_absolute_difference_as_percent_of_the_mean_size": 62.5, "mean_absolute_difference_in_changes_between_members_as_percent_of_their_mean_size": 18.1}, "LDA against r²SCAN+rVV10": {"on_each_member's_sign": {"agree": 3, "disagree": 0}, "on_each_pair's_order": {"agree": 3, "disagree": 0}, "mean_difference": -187.0, "mean_absolute_difference_as_percent_of_the_mean_size": 66.3, "mean_absolute_difference_in_changes_between_members_as_percent_of_their_mean_size": 26.0}, "HSE06 against r²SCAN+rVV10": {"on_each_member's_sign": {"agree": 3, "disagree": 0}, "on_each_pair's_order": {"agree": 3, "disagree": 0}, "mean_difference": 11.9, "mean_absolute_difference_as_percent_of_the_mean_size": 4.2, "mean_absolute_difference_in_changes_between_members_as_percent_of_their_mean_size": 9.9}}}, {"quantity": "the polar shift, in Å", "methods_and_checks": ["Plane-wave PAW DFT in VASP, for free-standing layers with static nuclei, each in its method's own structure. Any values in HSE06 or the RPA are instead single points on the r²SCAN+rVV10 structures. Each layer's type of structure is assumed, and it may never have been made in that form. The cell is hexagonal, with 5 atoms. In the polar form the planes are stacked as AbBcA from the bottom, so that the lower metal is fourfold and the upper one sixfold, and reversal swaps those. The polar shift is the middle anion's height over the metals' mean. A metal counts as sixfold if its second distance to that anion is under 1.38 times its first, unless both metals' are over 1.3 times and they have slid over 0.3 of the lattice constant from the stacking AbCaB. The barrier is the top of the path over the polar form, with that form's lattice held. Polarisations, energies and gaps weren't checked against measurements. r²SCAN+rVV10's polar displacements are 21% off those measured in bulk crystals."], "members": [{"member": "AlGaSe₃ (Se–Al–Se–Ga–Se from the bottom)", "note": "In r²SCAN+rVV10, r²SCAN, PBEsol and LDA another form lies lower. Its two polarities differ, and r²SCAN+rVV10's barrier back is 339 meV. In PBEsol and LDA its energies are single points with 18×18 k-points, which is finer than in most cases.", "r²SCAN+rVV10": 0.336, "r²SCAN": 0.335, "PBEsol": 0.355, "LDA": 0.355}, {"member": "AlInSe₃ (Se–Al–Se–In–Se from the bottom)", "note": "In r²SCAN+rVV10, r²SCAN, PBEsol and LDA another form lies lower. Its two polarities differ, and r²SCAN+rVV10's barrier back is 62 meV. In PBEsol and LDA its energies are single points with 18×18 k-points, which is finer than in most cases.", "r²SCAN+rVV10": 0.275, "r²SCAN": 0.275, "PBEsol": 0.294, "LDA": 0.294}, {"member": "Al₂Se₃", "note": "In PBEsol and LDA another form lies lower.", "r²SCAN+rVV10": 0.357, "r²SCAN": 0.356, "PBEsol": 0.376, "LDA": 0.374}], "agreement": {"margin": 0.01, "all methods": {"on_each_member's_sign": {"agree": 3, "disagree": 0}, "on_each_pair's_order": {"agree": 3, "disagree": 0}}, "r²SCAN against r²SCAN+rVV10": {"on_each_member's_sign": {"agree": 3, "disagree": 0}, "on_each_pair's_order": {"agree": 3, "disagree": 0}, "mean_difference": -0.000667, "mean_absolute_difference_as_percent_of_the_mean_size": 0.2, "mean_absolute_difference_in_changes_between_members_as_percent_of_their_mean_size": 1.2}, "PBEsol against r²SCAN+rVV10": {"on_each_member's_sign": {"agree": 3, "disagree": 0}, "on_each_pair's_order": {"agree": 3, "disagree": 0}, "mean_difference": 0.019, "mean_absolute_difference_as_percent_of_the_mean_size": 5.9, "mean_absolute_difference_in_changes_between_members_as_percent_of_their_mean_size": 0.0}, "LDA against r²SCAN+rVV10": {"on_each_member's_sign": {"agree": 3, "disagree": 0}, "on_each_pair's_order": {"agree": 3, "disagree": 0}, "mean_difference": 0.0183, "mean_absolute_difference_as_percent_of_the_mean_size": 5.7, "mean_absolute_difference_in_changes_between_members_as_percent_of_their_mean_size": 2.4}}}, {"quantity": "the gap, in eV", "methods_and_checks": ["Plane-wave PAW DFT in VASP, for free-standing layers with static nuclei, each in its method's own structure. Any values in HSE06 or the RPA are instead single points on the r²SCAN+rVV10 structures. Each layer's type of structure is assumed, and it may never have been made in that form. The cell is hexagonal, with 5 atoms. In the polar form the planes are stacked as AbBcA from the bottom, so that the lower metal is fourfold and the upper one sixfold, and reversal swaps those. The polar shift is the middle anion's height over the metals' mean. A metal counts as sixfold if its second distance to that anion is under 1.38 times its first, unless both metals' are over 1.3 times and they have slid over 0.3 of the lattice constant from the stacking AbCaB. The barrier is the top of the path over the polar form, with that form's lattice held. Polarisations, energies and gaps weren't checked against measurements. r²SCAN+rVV10's polar displacements are 21% off those measured in bulk crystals."], "members": [{"member": "AlGaSe₃ (Se–Al–Se–Ga–Se from the bottom)", "note": "In r²SCAN+rVV10, r²SCAN, PBEsol and LDA another form lies lower. Its two polarities differ, and r²SCAN+rVV10's barrier back is 339 meV. In PBEsol and LDA its energies are single points with 18×18 k-points, which is finer than in most cases.", "r²SCAN+rVV10": 1.425, "r²SCAN": 1.455, "PBEsol": 1.045, "PBEsol with spin–orbit coupling": 1.036, "LDA": 0.989, "HSE06": 1.864}, {"member": "AlInSe₃ (Se–Al–Se–In–Se from the bottom)", "note": "In r²SCAN+rVV10, r²SCAN, PBEsol and LDA another form lies lower. Its two polarities differ, and r²SCAN+rVV10's barrier back is 62 meV. In PBEsol and LDA its energies are single points with 18×18 k-points, which is finer than in most cases.", "r²SCAN+rVV10": 1.522, "r²SCAN": 1.522, "PBEsol": 1.004, "PBEsol with spin–orbit coupling": 0.886, "LDA": 0.983, "HSE06": 1.816}, {"member": "Al₂Se₃", "note": "In PBEsol and LDA another form lies lower.", "r²SCAN+rVV10": 2.016, "r²SCAN": 2.057, "PBEsol": 1.553, "PBEsol with spin–orbit coupling": 1.489, "LDA": 1.51, "HSE06": 2.385}], "agreement": {"margin": 0.02, "all methods": {"on_each_member's_sign": {"agree": 3, "disagree": 0}, "on_each_pair's_order": {"agree": 2, "disagree": 1}}, "r²SCAN against r²SCAN+rVV10": {"on_each_member's_sign": {"agree": 3, "disagree": 0}, "on_each_pair's_order": {"agree": 3, "disagree": 0}, "mean_difference": 0.0237, "mean_absolute_difference_as_percent_of_the_mean_size": 1.4, "mean_absolute_difference_in_changes_between_members_as_percent_of_their_mean_size": 6.9}, "PBEsol against r²SCAN+rVV10": {"on_each_member's_sign": {"agree": 3, "disagree": 0}, "on_each_pair's_order": {"agree": 2, "disagree": 1}, "mean_difference": -0.454, "mean_absolute_difference_as_percent_of_the_mean_size": 27.4, "mean_absolute_difference_in_changes_between_members_as_percent_of_their_mean_size": 23.4}, "PBEsol with spin–orbit coupling against r²SCAN+rVV10": {"on_each_member's_sign": {"agree": 3, "disagree": 0}, "on_each_pair's_order": {"agree": 2, "disagree": 1}, "mean_difference": -0.517, "mean_absolute_difference_as_percent_of_the_mean_size": 31.3, "mean_absolute_difference_in_changes_between_members_as_percent_of_their_mean_size": 41.8}, "LDA against r²SCAN+rVV10": {"on_each_member's_sign": {"agree": 3, "disagree": 0}, "on_each_pair's_order": {"agree": 2, "disagree": 0, "too_close_to_tell": 1}, "mean_difference": -0.494, "mean_absolute_difference_as_percent_of_the_mean_size": 29.8, "mean_absolute_difference_in_changes_between_members_as_percent_of_their_mean_size": 17.4}, "HSE06 against r²SCAN+rVV10": {"on_each_member's_sign": {"agree": 3, "disagree": 0}, "on_each_pair's_order": {"agree": 2, "disagree": 1}, "mean_difference": 0.367, "mean_absolute_difference_as_percent_of_the_mean_size": 22.2, "mean_absolute_difference_in_changes_between_members_as_percent_of_their_mean_size": 24.5}}}]}